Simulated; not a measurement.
{"material": "amorphous Ta₀.₆Al₀.₄O₂.₁ on SiGe", "family": "amorphous insulators on silicon, germanium and other cubic channels", "design": {"channel": "SiGe", "host": "Ta", "guest": "Al", "share": 0.4, "nitrogen": 0}, "what": "one cell of amorphous Ta₀.₆Al₀.₄O₂.₁", "formula": "Al14Ta20O71", "method": "Quenched from the melt with the learned potential PET-MAD, which also gave the vibrations, and relaxed with its cell in r²SCAN (our DFT code). The gap with vibrations is from one snapshot, so its difference from the gap at rest is noisy. A gap is at Γ. It passes over one filled level for every 20 anions, and up to as many empty ones that are spread over fewer than ten atoms. The optical permittivity is from r²SCAN in VASP.", "check_against_measurements": {"summary": "This method failed its check, against internal photoemission from one group on 12 channels and photoemission from seven groups on silicon. Between channels, a change in the insulator's conduction edge over the channel's valence edge was 0.68 eV off (root mean square), where 0.5 was allowed and predicting no change gives 0.70. A change of insulator was 0.69 eV off for electrons, against 0.64, and 0.87 for holes, against 0.92. Without silica, both were about twice as far off as predicting no change. Against internal photoemission, the conduction edges of insulators other than silica lay 0.5 eV too low on silicon, on average, and 0.5 eV too high on germanium. Barriers for holes were 0.7 eV too high on average, and Al₂O₃'s and HfO₂'s on silicon 0.9 to 2.3 eV too high. Nine of the alloy channels weren't compared, SiGe among them. The channel's gap, which the barrier for electrons subtracts, is unchecked, as are the density, the permittivity and the bonds.", "properties": {}}, "caveats": ["By our own rule, a cell is partly crystallised if its cations' strongest Bragg peak is over half a perfect crystal's. Glassy ones have 0.15 to 0.4 of it, and some lie between.", "The hybrid's gaps of these glasses can miss those of real films by about 2 eV either way. Silica's is 9.9 eV against a measured 8.9 (Afanas'ev and Stesmans, 2000)."], "quench_ps": 14.4, "partly_crystallised": false, "density_g_cm3": 5.855, "optical_permittivity_zz": 3.465, "gap_ev": {"r2scan": 4.197, "hse06": 5.305, "dielectric_dependent_pbe0": 6.444, "dielectric_dependent_pbe0_with_vibrations": 6.069}, "cations": {"Al": {"anions_around": 4.429, "median_bond_angstrom": 1.799}, "Ta": {"anions_around": 5.8, "median_bond_angstrom": 1.974}}, "largest_force_left_ev_angstrom": 0.027, "structure_from_learned_potential": {"lattice_angstrom": [[11.45, 0.0, 0.0], [0.0, 11.45, 0.0], [0.0, 0.0, 11.45]], "sites_fractional": [["Al", 0.1106, 0.356, 0.192], ["O", 0.5353, 0.2162, 0.5137], ["O", 0.3276, 0.379, 0.9163], ["Al", 0.1207, 0.8683, 0.7078], ["O", 0.6292, 0.9208, 0.068], ["O", 0.3055, 0.7422, 0.3067], ["O", 0.3953, 0.006, 0.9306], ["O", 0.5322, 0.8455, 0.8095], ["O", 0.8854, 0.9853, 0.0352], ["O", 0.3808, 0.8948, 0.4621], ["O", 0.9282, 0.557, 0.0704], ["O", 0.1656, 0.1547, 0.4642], ["O", 0.4774, 0.5082, 0.7796], ["O", 0.9447, 0.2668, 0.4682], ["Ta", 0.1588, 0.8223, 0.2512], ["Al", 0.3049, 0.7158, 0.0575], ["O", 0.2338, 0.5276, 0.736], ["O", 0.6418, 0.3848, 0.2941], ["Al", 0.5925, 0.1316, 0.3986], ["Ta", 0.3282, 0.4196, 0.0686], ["O", 0.3535, 0.3008, 0.69], ["Al", 0.7805, 0.5417, 0.5753], ["Ta", 0.5997, 0.8019, 0.9593], ["O", 0.474, 0.602, 0.317], ["O", 0.5623, 0.1748, 0.2525], ["O", 0.5892, 0.3067, 0.7365], ["O", 0.7552, 0.9705, 0.6002], ["Ta", 0.8908, 0.8746, 0.8992], ["O", 0.8708, 0.5779, 0.4441], ["O", 0.3869, 0.6998, 0.6947], ["O", 0.8088, 0.7656, 0.0918], ["O", 0.6414, 0.1979, 0.9915], ["Ta", 0.4534, 0.7828, 0.355], ["Al", 0.6241, 0.9134, 0.2319], ["O", 0.9956, 0.7603, 0.9581], ["Ta", 0.4091, 0.9536, 0.7833], ["O", 0.7597, 0.4354, 0.8381], ["O", 0.2587, 0.3085, 0.1896], ["O", 0.1179, 0.7125, 0.7032], ["Ta", 0.027, 0.5666, 0.4037], ["Al", 0.7238, 0.6761, 0.3732], ["O", 0.3602, 0.0922, 0.1391], ["Al", 0.6192, 0.4533, 0.7764], ["Ta", 0.7887, 0.1362, 0.9967], ["Ta", 0.0538, 0.546, 0.6997], ["Ta", 0.3904, 0.2064, 0.2475], ["O", 0.4534, 0.4943, 0.5409], ["Ta", 0.5091, 0.6238, 0.6218], ["O", 0.9988, 0.3766, 0.7224], ["O", 0.7054, 0.4374, 0.0744], ["Ta", 0.4817, 0.2065, 0.6641], ["Ta", 0.0267, 0.1575, 0.3857], ["Al", 0.7184, 0.0558, 0.7198], ["Ta", 0.782, 0.9591, 0.4401], ["O", 0.7859, 0.3867, 0.6009], ["O", 0.7742, 0.9548, 0.2524], ["O", 0.6134, 0.9787, 0.3897], ["O", 0.7406, 0.153, 0.4358], ["O", 0.662, 0.5766, 0.6848], ["O", 0.8803, 0.2374, 0.9073], ["O", 0.364, 0.0595, 0.6489], ["O", 0.4148, 0.3562, 0.3452], ["O", 0.2292, 0.6747, 0.9267], ["O", 0.1006, 0.5134, 0.5366], ["O", 0.9026, 0.5891, 0.6651], ["O", 0.6326, 0.647, 0.9995], ["O", 0.2642, 0.8682, 0.7792], ["O", 0.5238, 0.7383, 0.5075], ["Ta", 0.7704, 0.5996, 0.0933], ["O", 0.7538, 0.7994, 0.8635], ["O", 0.0434, 0.5412, 0.8651], ["O", 0.7793, 0.0266, 0.8569], ["O", 0.7903, 0.2093, 0.1484], ["O", 0.3745, 0.119, 0.3832], ["O", 0.012, 0.8709, 0.2043], ["O", 0.0459, 0.2226, 0.2365], ["O", 0.7603, 0.5942, 0.2486], ["O", 0.7964, 0.7985, 0.4352], ["O", 0.1582, 0.9426, 0.5825], ["O", 0.6199, 0.7676, 0.2925], ["O", 0.1897, 0.9551, 0.3445], ["O", 0.3673, 0.5724, 0.0873], ["O", 0.8034, 0.1859, 0.6776], ["Al", 0.3872, 0.9472, 0.0887], ["Ta", 0.2701, 0.0117, 0.4861], ["O", 0.2568, 0.8641, 0.1122], ["O", 0.0821, 0.7123, 0.3638], ["O", 0.1498, 0.4496, 0.0703], ["O", 0.99, 0.9133, 0.7763], ["Al", 0.258, 0.6821, 0.774], ["O", 0.5627, 0.0698, 0.7381], ["Ta", 0.8539, 0.3273, 0.7656], ["Al", 0.8716, 0.8886, 0.1588], ["Ta", 0.5229, 0.4687, 0.3847], ["Al", 0.3438, 0.4292, 0.7721], ["O", 0.4398, 0.7948, 0.0196], ["O", 0.1599, 0.6778, 0.136], ["O", 0.4654, 0.9044, 0.2278], ["O", 0.0544, 0.4567, 0.2902], ["Al", 0.8059, 0.2505, 0.5302], ["O", 0.6609, 0.5642, 0.4666], ["O", 0.4711, 0.3311, 0.1168], ["Ta", 0.6459, 0.305, 0.1463], ["Ta", 0.0717, 0.6143, 0.0079], ["O", 0.9385, 0.0206, 0.4133]]}, "structure_after_r2scan": {"lattice_angstrom": [[11.439, -0.147, 0.229], [-0.147, 10.926, 0.142], [0.229, 0.142, 11.655]], "sites_fractional": [["Al", 0.1069, 0.3417, 0.1939], ["O", 0.5382, 0.251, 0.5102], ["O", 0.3348, 0.3812, 0.9206], ["Al", 0.1117, 0.8819, 0.7141], ["O", 0.6403, 0.9564, 0.0702], ["O", 0.3082, 0.74, 0.2869], ["O", 0.4057, 0.0017, 0.9114], ["O", 0.5533, 0.8405, 0.8073], ["O", 0.8888, 0.0001, 0.0267], ["O", 0.3591, 0.8736, 0.4617], ["O", 0.9288, 0.5573, 0.0653], ["O", 0.1868, 0.1655, 0.4465], ["O", 0.4808, 0.526, 0.784], ["O", 0.9525, 0.2431, 0.4706], ["Ta", 0.1598, 0.8292, 0.2448], ["Al", 0.3107, 0.7212, 0.0569], ["O", 0.244, 0.5391, 0.7325], ["O", 0.6304, 0.3887, 0.2936], ["Al", 0.5749, 0.1289, 0.4057], ["Ta", 0.3266, 0.4163, 0.0715], ["O", 0.3547, 0.3011, 0.7007], ["Al", 0.7862, 0.5408, 0.5656], ["Ta", 0.6185, 0.8246, 0.9539], ["O", 0.4742, 0.5971, 0.3349], ["O", 0.562, 0.1701, 0.2554], ["O", 0.5898, 0.313, 0.7377], ["O", 0.7437, 0.944, 0.6034], ["Ta", 0.8983, 0.8673, 0.9116], ["O", 0.8864, 0.5521, 0.4419], ["O", 0.3938, 0.7446, 0.703], ["O", 0.8232, 0.7852, 0.0826], ["O", 0.6123, 0.2073, 0.0027], ["Ta", 0.4488, 0.7832, 0.3468], ["Al", 0.6248, 0.9281, 0.2321], ["O", 0.0161, 0.7621, 0.9539], ["Ta", 0.4135, 0.9364, 0.7701], ["O", 0.7585, 0.4434, 0.8326], ["O", 0.2542, 0.2988, 0.195], ["O", 0.1145, 0.7196, 0.7065], ["Ta", 0.0414, 0.5573, 0.4068], ["Al", 0.7025, 0.6713, 0.3618], ["O", 0.3661, 0.099, 0.1342], ["Al", 0.6216, 0.4665, 0.776], ["Ta", 0.7471, 0.1171, 0.9993], ["Ta", 0.0551, 0.5439, 0.6988], ["Ta", 0.3883, 0.2038, 0.2532], ["O", 0.4499, 0.5068, 0.5571], ["Ta", 0.5117, 0.642, 0.6281], ["O", 0.9946, 0.367, 0.7277], ["O", 0.7037, 0.4458, 0.0719], ["Ta", 0.4844, 0.2144, 0.6608], ["Ta", 0.0393, 0.1344, 0.3871], ["Al", 0.7117, 0.0327, 0.7209], ["Ta", 0.7718, 0.9484, 0.4444], ["O", 0.7881, 0.3782, 0.6003], ["O", 0.7765, 0.9609, 0.2567], ["O", 0.6036, 0.9679, 0.3921], ["O", 0.7275, 0.1435, 0.4455], ["O", 0.6663, 0.5879, 0.6723], ["O", 0.8413, 0.2156, 0.8957], ["O", 0.3693, 0.0536, 0.6366], ["O", 0.3985, 0.3509, 0.3551], ["O", 0.2422, 0.6743, 0.9275], ["O", 0.1133, 0.5129, 0.5414], ["O", 0.9085, 0.5878, 0.6577], ["O", 0.6346, 0.6664, 0.0142], ["O", 0.2493, 0.8806, 0.7842], ["O", 0.5313, 0.7435, 0.5007], ["Ta", 0.7741, 0.6084, 0.0926], ["O", 0.7728, 0.7719, 0.8685], ["O", 0.0525, 0.5357, 0.8635], ["O", 0.7329, 0.9943, 0.8678], ["O", 0.7752, 0.2029, 0.139], ["O", 0.4054, 0.1069, 0.3939], ["O", 0.0197, 0.8896, 0.1976], ["O", 0.0369, 0.2023, 0.2394], ["O", 0.7715, 0.6004, 0.2458], ["O", 0.7838, 0.7808, 0.4333], ["O", 0.1482, 0.9579, 0.5854], ["O", 0.6149, 0.7678, 0.2766], ["O", 0.1847, 0.9661, 0.3444], ["O", 0.3673, 0.5742, 0.0947], ["O", 0.7982, 0.1675, 0.677], ["Al", 0.398, 0.9545, 0.0787], ["Ta", 0.2731, 0.0131, 0.4895], ["O", 0.2627, 0.8734, 0.1053], ["O", 0.0837, 0.7167, 0.3596], ["O", 0.148, 0.4382, 0.07], ["O", 0.9831, 0.93, 0.7824], ["Al", 0.2555, 0.6979, 0.775], ["O", 0.5584, 0.0645, 0.7218], ["Ta", 0.842, 0.3211, 0.7619], ["Al", 0.8799, 0.9107, 0.1584], ["Ta", 0.5165, 0.4544, 0.4025], ["Al", 0.3473, 0.4371, 0.7779], ["O", 0.4548, 0.8069, 0.0207], ["O", 0.1566, 0.6795, 0.1327], ["O", 0.4664, 0.913, 0.2244], ["O", 0.0689, 0.4459, 0.2952], ["Al", 0.81, 0.2365, 0.5319], ["O", 0.6656, 0.5489, 0.4617], ["O", 0.4643, 0.3334, 0.1321], ["Ta", 0.6406, 0.3069, 0.1484], ["Ta", 0.0804, 0.6066, 0.0053], ["O", 0.9342, 0.0001, 0.4237]]}, "run_times": ["r²SCAN and HSE06 on the channel's crystal in our DFT code (8 atoms): 40 s on 16 vCPUs (AMD EPYC).", "melt, quench and vibrations of the glass with PET-MAD, 6 runs (105 atoms): 1,544 to 1,998 s each on 4 vCPUs (AMD EPYC, Intel Xeon).", "r²SCAN relaxation of the glass in our DFT code, 6 runs (105 atoms): 143 to 488 s each on 16 vCPUs (AMD EPYC).", "levels of the glass in our DFT code, once with HSE06 and twice with dielectric-dependent PBE0, 6 runs (105 atoms): 181 to 343 s each on 16 vCPUs (AMD EPYC).", "melt and quench of the insulator on the channel with PET-MAD, 10 runs (228 atoms): 685 to 3,094 s each on 16 vCPUs (AMD EPYC, Intel Xeon).", "r²SCAN relaxation of the stack in our DFT code, 10 runs (228 atoms): 155 to 822 s each on 16 vCPUs (AMD EPYC, Intel Xeon)."]}